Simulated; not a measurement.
{"formula": "HoMnO3", "space_group": "Pnma", "property": "relaxed structure and formation energy", "method": {"name": "r²SCAN+U (U = 1.7 eV on Mn)", "program": "our DFT code", "known_error": "On oxides and halides with a U in our tests, it missed measured formation enthalpies by 0.03 eV per atom and volumes by 1% on average. Its competing phases and elements may have used one too. Put on one zero, their energies agreed within 0.13 meV per atom in nine of ten, but about one magnetic run in fifty ended in another state."}, "notes": ["A learned potential took the relaxation's first steps, and DFT finished it. No distortion of lower symmetry was looked for, except any that an order of spins or orbitals brings, so the crystal may be unstable against one.", "The hull is built from a list of measured and predicted phases of these elements, in the same method. Most of those were relaxed by a learned potential and then loosely by DFT, which in a few left the potential's cell as it was.", "The energies of the metals with a U, and of O₂, F₂ and Cl₂, each have a shift that is fitted to measured formation enthalpies.", "A label such as O1 counts that element's sites, in the structure's order.", "The formation energy is relative to hcp Ho (taken without spin, though weak 5d moments would lower that metal by about 20 meV per atom in r²SCAN with 4f frozen), Mn's fitted energy and O₂'s fitted energy.", "A real form can lie above another if it is made at high pressure or temperature. DFT can also misrank two forms, as r²SCAN puts rutile above anatase, and hcp Co above bcc.", "Ho is calculated as trivalent, with its 4f electrons held in the core, so their moment and levels are left out. Its PAW file is pslibrary's, regenerated with an added f projector that was set by agreement with VASP.", "Holding 4f in the core leaves false steps in formation energy from one lanthanide to the next. In our tests against measurement, and relative to La₂O₃, the sesquioxides in plain r²SCAN are bound too weakly by 0.4 eV for each Pr, 0.25 for Nd and 0.1 for Sm, and too strongly by up to 0.1 for Tb to Er and 0.2 for Tm. Gd's and Lu's, with 4f in the valence, are 0.15 and 0.2 too weak on that scale. The steps are smaller in alloys. The energy above the hull mostly cancels these steps. A frozen 4f shell overstates the lanthanides' contraction. In our r²SCAN tests against measured cells, insulators' volumes were typically 2% too large with Pr or Nd and 1 to 2% too small with Dy to Tm, against 0.5% too large with Y, La or Lu.", "In our tests on oxides, the gap in r²SCAN with a U missed measured ones by 0.5 eV on average, and was about as often too wide as too narrow.", "r²SCAN+U can choose the wrong magnetic order, or give one to a crystal that really has none."], "caution": "Some of these results are doubtful; see the notes after them.", "values": {"formation_energy_eV_per_atom": -3.079, "energy_above_hull_meV_per_atom": 13, "band_gap_eV": 0.54, "gap_is_direct": true, "least_direct_gap_eV": 0.54, "density_g_per_cm3": 7.93, "volume_Å3_per_atom": 11.22, "magnetic_order_without_4f_moments": "ferromagnetic", "kind_of_order_is_decided_in_this_method": true, "net_moment_without_4f_moments_μB_per_formula_unit": 4.0, "dimensions_of_bonding": 3, "is_polar": false, "nearest_neighbours_Å": {"Mn–O": 1.91, "Ho–O": 2.23}, "neighbours": {"Ho": "8 O at 2.23 to 2.58 Å [1 more O at 3.23 Å]", "Mn": "6 O (2 at 1.91, 2 at 1.96 and 2 at 2.21 Å) [MnO₆ octahedron, uneven bonds, angles 85 to 95°]", "O1": "2 Mn at 1.96 Å (140° apart) and 2 Ho at 2.23 and 2.29 Å", "O2": "2 Mn at 1.91 and 2.21 Å and 3 Ho (1 at 2.28, 1 at 2.49 and 1 at 2.58 Å)"}, "shortest_distances_of_other_pairs_Å": {"Ho–Mn": 3.04, "Mn–Mn": 3.68, "Ho–Ho": 3.79}, "lowest_mixture_of_other_formulas": [{"formula": "Ho2O3", "space_group": "Ia-3", "share_of_atoms": 0.4, "formation_energy_eV_per_atom": -4.035, "structure_is_from": "the Materials Project"}, {"formula": "HoMn2O5", "space_group": "Pbam", "share_of_atoms": 0.32, "formation_energy_eV_per_atom": -2.697, "structure_is_from": "the Materials Project"}, {"formula": "Mn3O4", "space_group": "I4_1/amd", "share_of_atoms": 0.28, "formation_energy_eV_per_atom": -2.061}], "energy_above_that_mixture_meV_per_atom": -25}, "measured": ["The measured magnetic order of its Mn atoms is antiferromagnetic, in an E-type pattern, at low temperature (quoted by Chai et al., Physical Review B, 2012).", "The measured Néel temperature of its Mn atoms is about 42 K, from the dielectric constant, on a polycrystal (Feng et al., arXiv:1004.3643, 2010).", "A real order can be non-collinear, or repeat over a longer distance than any of the few arrangements that are calculated.", "Measured on HoMnO3 (P63cm): optical gap 1.35 eV (powder, absorption edge).", "Measured on HoMnO3 (P63cm): volume 12.43 Å³/atom (diffraction)."], "structure": {"cell": {"a": 5.815, "b": 7.357, "c": 5.244}, "sites": [["Ho", "4c", 0.0848, 0.25, 0.4811], ["Mn", "4a", 0, 0, 0], ["O", "4c", 0.4588, 0.25, 0.6182], ["O", "8d", 0.1725, 0.5558, 0.7001]], "relaxed_in": "r²SCAN+U (U = 1.7 eV on Mn)", "before_relaxation": {"source": "a calculated one from the Materials Project", "space_group": "Pnma", "cell": {"a": 5.857, "b": 7.478, "c": 5.312}, "sites": [["Ho", "4c", 0.0829, 0.25, 0.4807], ["Mn", "4a", 0, 0, 0], ["O", "4c", 0.4561, 0.25, 0.6216], ["O", "8d", 0.1738, 0.5577, 0.6999]]}}, "notes_on_the_results": {"notes": ["Through its 8 O, Ho shares faces with 2 Mn, edges with 4 Ho and 4 Mn, and corners with 6 Ho and 2 Mn. Through its 6 O, Mn shares faces with 2 Ho, edges with 4 Ho, and corners with 2 Ho and 6 Mn (Mn–O–Mn 140 to 143°).", "The crystal lies 13 meV per atom above another structure of this formula, a measured one (COD 4002323) in space group P6_3cm. That structure has a formation energy of −3.091 eV per atom and 12.3 Å³ per atom, and is listed with 30 atoms in its primitive cell. On its own mesh of k-points, that structure's gap is 1.4 eV in r²SCAN+U (a full calculation may find another magnetic order, and a gap that differs by about 1 eV).", "The relaxed crystal is itself among the listed phases, one from the Materials Project, and the Materials Project or the COD lists a sample in its space group.", "The gap depends on the magnetic order: on the k-points of the final runs in r²SCAN+U, an order with opposed spins at +4.0 meV per Mn has a gap about 0.8 eV wider than the given order's.", "Occupations of the d shells' natural orbitals, out of 1 for each spin, with U = 1.7 eV on Mn: Mn, majority 1.00 × 2, 0.99, 0.96, 0.50 and minority 0.25, 0.14, 0.09, 0.08, 0.06.", "The electrons with a U may settle in several states, and this is the lowest that a search found in this cell.", "The band gap is direct, at a point near k = (0, 0, 0.2). Both edges of the gap belong to the majority spin. Here k is in the reciprocal axes of the conventional cell."]}, "run_times": {"relaxation_and_ground_state": ["The learned potential PET-OMat, first guess at the structure, which DFT may not use (20 atoms): 7 s on 4 vCPUs (AMD EPYC).", "Our DFT code, r²SCAN+U single point, 8 runs (20 atoms, spin-polarised): from 13 s (24 k-points, light settings) to 27 s (96 k-points, light settings) on 4 vCPUs (AMD EPYC), summing to 2.7 min.", "Our DFT code, r²SCAN+U single point, 23 runs (spin-polarised): from 10 s (20 atoms, 90 k-points, light settings) to 75 s (40 atoms, 96 k-points) on 16 vCPUs (AMD EPYC), summing to 12 min.", "Our DFT code, r²SCAN+U search for the lowest filling of the orbitals, 2 runs (20 atoms, 18 k-points, spin-polarised, light settings): 16 s each on 4 vCPUs (AMD EPYC).", "Our DFT code, r²SCAN+U relaxation, 3 runs (spin-polarised): from 23 s (20 atoms, 90 k-points, 7 steps) to 46 s (40 atoms, 3×3×3 k-mesh, 6 steps) on 16 vCPUs (AMD EPYC), summing to 1.8 min.", "Our DFT code, r²SCAN+U single point with band energies, 3 runs (20 atoms, 192 k-points, spin-polarised): from 17 s (bands at 9 k-points) to 30 s (bands at 126 k-points) on 16 vCPUs (AMD EPYC), summing to 66 s.", "Together these used 4.3 vCPU-hours."]}}